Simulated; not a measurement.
{"formula": "CsMgAsO4·6H2O", "space_group": "F-43m", "property": "effective masses", "method": {"name": "r²SCAN without spin–orbit coupling or phonons, as the bare bands' conductivity masses, averaged over each edge's carriers at 300 K", "program": "The DFT code and BoltzTraP2 26.3.1", "known_error": "We have no test on bands as narrow as its holes', whose masses depend strongly on the functional, and whose real carriers often hop as small polarons, while in our tests the electrons' masses of 12 semiconductors were 8% off HSE06's."}, "notes": ["The distance to the next band is the least at one k-point, among the states within 0.1 eV of the edge.", "The remaining notes are on the crystal's structure and ground state.", "The gap in r²SCAN is typically 20 to 30% too narrow, by our tests."], "values": {"electron_mass_mₑ": 0.52, "electron_density_of_states_mass_mₑ": 0.52, "effective_density_of_conduction_states_at_300_K_per_cm3": 9.3e+18, "conduction_bottom_at": "Γ", "distance_to_the_next_conduction_band_eV": 2.81, "hole_mass_mₑ": 6.0, "hole_density_of_states_mass_mₑ": 13, "effective_density_of_valence_states_at_300_K_per_cm3": 1.1e+21, "valence_top_at": "L", "distance_to_the_next_valence_band_eV": 0.0}, "structure": {"cell": {"a": 10.169}, "sites": [["Cs", "4a", 0, 0, 0], ["Mg", "4c", 0.25, 0.25, 0.25], ["H", "48h", 0.1938, 0.1938, 0.5102], ["As", "4b", 0.5, 0.5, 0.5], ["O", "16e", 0.5961, 0.5961, 0.5961], ["O", "24g", 0.0462, 0.25, 0.25]], "relaxed_in": "r²SCAN", "starting_structure": "a measured one from the Crystallography Open Database"}, "ground_state": {"method": "r²SCAN", "program": "dft", "energy_above_hull_meV_per_atom": 0, "magnetic_order": "none"}, "run_times": {"this_property": ["r²SCAN single point with band energies, 2 runs (25 atoms, 4×4×4 k-mesh): 15 s (bands at 16 k-points) and 16 s (bands at 24 k-points) on 4 vCPUs (AMD EPYC).", "r²SCAN single point with band energies, 3 runs (25 atoms, 4×4×4 k-mesh): from 12 s (bands at 84 k-points) to 21 s (bands at 320 k-points) on 16 vCPUs (AMD EPYC), summing to 50 s.", "BoltzTraP2, band interpolation and Boltzmann transport (25 atoms, 4 bands, 92 irreducible k-points): 3 s on 4 vCPUs (Intel Xeon).", "Together these used 16 vCPU-minutes."]}}